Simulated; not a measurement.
{"formula": "Co3Ga2Al", "space_group": "P4/mmm", "property": "magnetic moments under pressure", "method": {"name": "r²SCAN, from cells of slightly less and more volume with the shape and atoms relaxed, at 0 K", "program": "dft", "known_error": "In our tests of r²SCAN on three strongly magnetic metals, the net moment's fall with pressure was within 12% of the measured one in two of them, but three times too small in YFe₂, and in 29 crystals whose d ln m/d ln V was 1 or more, another meta-GGA found no magnetic order in half, and typically differed by a factor of two in the rest."}, "notes": ["The remaining notes are on the crystal's structure and ground state.", "r²SCAN can give a metal moments that are too large, or that the real one lacks, and can choose the wrong order."], "values": {"log_moment_slope_with_log_volume": 3.0, "hydrostatic_bulk_modulus_GPa": 185}, "structure": {"cell": {"a": 2.87, "c": 8.397}, "sites": [["Co", "1a", 0, 0, 0], ["Co", "2g", 0, 0, 0.3331], ["Ga", "2h", 0.5, 0.5, 0.168], ["Al", "1d", 0.5, 0.5, 0.5]], "relaxed_in": "r²SCAN", "starting_structure": "a calculated one from the Open Quantum Materials Database"}, "ground_state": {"method": "r²SCAN", "program": "dft", "energy_above_hull_meV_per_atom": 0, "magnetic_order": "antiferromagnetic"}, "notes_on_the_results": {"notes": ["With 2% less and more volume (steps of 0.02 in ln V), and the shape and atoms relaxed, in the same magnetic order, the pressure changes by +3.87 and −3.51 GPa, which is a bulk modulus of 185 GPa. Each 1% of volume changes a by 0.36% and c by 0.27%.", "The integral of the spin density's size, which is 0.40 μB per atom, changes by −5.82% when squeezed and by +6.16% when stretched, so d ln m/d ln V is 3.00."]}, "run_times": {"this_property": ["r²SCAN relaxation in a fixed cell, 5 runs (12 atoms, 576 k-points, spin-polarised): from 12 s (1 step) to 27 s (4 steps) on 16 vCPUs (AMD EPYC), summing to 80 s."]}}